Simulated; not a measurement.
{"formula": "YSc3(BO3)4", "space_group": "P-1", "property": "electric field gradients and quadrupole couplings", "method": {"name": "r²SCAN", "program": "dft", "known_error": "In our tests on 74 crystals, 83 quadrupole couplings of various elements lay typically 10% from the measured ones, and within 25% four times in five, though small ones can be far off."}, "notes": ["The gradients are for atoms at rest. Vzz is the tensor's principal value of largest size. A coupling is the size of eQVzz/h, for the isotope's tabulated quadrupole moment Q (Stone, IAEA, INDC(NDS)-0833, 2021). A site's number counts its element's sites in the structure's order.", "The remaining notes are on the crystal's structure and ground state.", "The gap in r²SCAN is typically 20 to 30% too narrow, by our tests."], "caution": "Some of these results are doubtful; see the notes after them.", "values": {"sites": {"Y": {"Vzz_1e21_V_per_m2": -5.85, "asymmetry": 0.31}, "Sc1": {"Vzz_1e21_V_per_m2": -3.24, "asymmetry": 0.61, "isotope": "45Sc", "quadrupole_coupling_size_MHz": 17.3, "highest_NQR_line_MHz": 3.55}, "Sc2": {"Vzz_1e21_V_per_m2": 3.02, "asymmetry": 0.53, "isotope": "45Sc", "quadrupole_coupling_size_MHz": 16.0, "highest_NQR_line_MHz": 3.34}, "Sc3": {"Vzz_1e21_V_per_m2": -1.7, "asymmetry": 0.32, "isotope": "45Sc", "quadrupole_coupling_size_MHz": 9.05, "highest_NQR_line_MHz": 1.92}, "B1": {"Vzz_1e21_V_per_m2": 2.76, "asymmetry": 0.02, "Vzz_axis": "at 89° to its shortest bond (to O)", "isotope": "11B", "quadrupole_coupling_size_MHz": 2.7, "highest_NQR_line_MHz": 1.35}, "B2": {"Vzz_1e21_V_per_m2": 2.75, "asymmetry": 0.02, "Vzz_axis": "at 89° to its shortest bond (to O)", "isotope": "11B", "quadrupole_coupling_size_MHz": 2.7, "highest_NQR_line_MHz": 1.35}, "O1": {"Vzz_1e21_V_per_m2": -6.02, "asymmetry": 0.76, "isotope": "17O", "quadrupole_coupling_size_MHz": 3.73, "highest_NQR_line_MHz": 1.03}, "O2": {"Vzz_1e21_V_per_m2": -5.59, "asymmetry": 1.0, "isotope": "17O", "quadrupole_coupling_size_MHz": 3.46, "highest_NQR_line_MHz": 0.915}, "O3": {"Vzz_1e21_V_per_m2": -5.78, "asymmetry": 0.9, "isotope": "17O", "quadrupole_coupling_size_MHz": 3.58, "highest_NQR_line_MHz": 0.962}, "O4": {"Vzz_1e21_V_per_m2": -5.41, "asymmetry": 0.94, "isotope": "17O", "quadrupole_coupling_size_MHz": 3.35, "highest_NQR_line_MHz": 0.895}, "O5": {"Vzz_1e21_V_per_m2": -5.71, "asymmetry": 0.82, "isotope": "17O", "quadrupole_coupling_size_MHz": 3.54, "highest_NQR_line_MHz": 0.964}, "O6": {"Vzz_1e21_V_per_m2": 5.52, "asymmetry": 0.96, "isotope": "17O", "quadrupole_coupling_size_MHz": 3.42, "highest_NQR_line_MHz": 0.909}}}, "structure": {"cell": {"a": 4.812, "b": 5.901, "c": 7.639, "alpha": 105.11, "beta": 90.13, "gamma": 90.04}, "sites": [["Y", "1a", 0, 0, 0], ["Sc", "1b", 0, 0, 0.5], ["Sc", "1e", 0.5, 0.5, 0], ["Sc", "1h", 0.5, 0.5, 0.5], ["B", "2i", 0.0025, 0.4933, 0.7461], ["B", "2i", 0.4973, 0.9966, 0.2588], ["O", "2i", 0.1436, 0.3534, 0.6007], ["O", "2i", 0.1512, 0.6267, 0.8909], ["O", "2i", 0.2124, 0.997, 0.2637], ["O", "2i", 0.2847, 0.4955, 0.2509], ["O", "2i", 0.3513, 0.8536, 0.6061], ["O", "2i", 0.3721, 0.1506, 0.8874]], "relaxed_in": "r²SCAN", "starting_structure": "a guess, made by putting other elements into another crystal's structure, and relaxing or resizing it with learned potentials"}, "ground_state": {"method": "r²SCAN", "program": "dft", "energy_above_hull_meV_per_atom": 14, "magnetic_order": "none"}, "notes_on_the_results": {"notes": ["By Löwdin's projections, B1's p orbital along the axis of Vzz holds 0.52 electrons, and the two across it 0.64 each on average; B2's p orbital along the axis of Vzz holds 0.52 electrons, and the two across it 0.64 each on average. These counts move charge from anions to cations, so they compare only between sites with like neighbours, and to about 0.03 electron. In our tests an imbalance of under 0.2 electron followed the gradient poorly.", "Where the asymmetry is near 1, Vzz's sign and axis say little."]}, "run_times": {"this_property": ["r²SCAN single point with electric field gradients (20 atoms, 192 k-points): 10 s on 16 vCPUs (AMD EPYC).", "r²SCAN single point (20 atoms, 192 k-points): 14 s on 16 vCPUs (AMD EPYC).", "Together these used 6.4 vCPU-minutes."]}}